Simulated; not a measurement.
{"formula": "Pd6CuSb2", "space_group": "C2/m", "property": "optical response and colour of a metal", "method": {"name": "r²SCAN", "program": "dft", "known_error": "In our tests on 21 metals, its reflectance near 633 nm missed the measured one by 4 percentage points in the median, but by 19 to 28 in copper, TiN and AuAl₂, and in an earlier test by 38 in VN."}, "notes": ["The spectrum is that of independent particles, without local fields or spin–orbit coupling. The free electrons' damping isn't calculated, but taken as 0.1 eV. The transitions between bands are smeared by 0.1 eV, and their lifetimes, which would smooth peaks and dips, are left out.", "A reflectance is a flat surface's at normal incidence, and the colour is that of its mirror reflection in daylight. They and ε are means over polarisations. The film is free-standing and has that mean ε, and the sunlight is AM1.5G. The sphere is far smaller than the wavelength, and a value for a range is a mean over photon energy.", "The lowest plasmon is taken as the first energy at which ε₁ rises through zero with an ε₂ under 2, or under 5 if that zero is sharp."], "values": {"unscreened_plasma_energy_of_free_electrons_eV": 5.42, "least_unscreened_plasma_energy_over_polarisations_eV": 4.66, "polarisation_of_plasmon_and_onset": "in the direction in which the crystal conducts best", "lowest_plasmon_eV": null, "interband_onset_eV": null, "reflectance_percent": {"450 nm": 47, "550 nm": 50, "633 nm": 56, "650 nm": 58}, "permittivity_at_633_nm": {"ε1": -5.3, "ε2": 13}, "interband_ε2": {"0.5 eV": 74, "0.75 eV": 45, "1 eV": 31, "1.25 eV": 22, "1.5 eV": 17, "2 eV": 12, "3 eV": 9.8, "5 eV": 6.6}, "plasmonic_quality_−ε1/ε2_at_633_nm": 0.42, "colour_CIELAB": {"L*": 77, "a*": 2, "b*": 5, "C*": 5}, "sunlight_absorbed_by_an_opaque_piece_percent": 36, "daylight_through_a_10_nm_film_percent": 34, "width_of_hyperbolic_range_eV": 0.0, "absorption_of_a_small_sphere_in_water_um2_per_um3": {"400 to 700 nm": 23, "700 to 1350 nm": 5.5}, "mean_interband_ε2_from_800_to_2500_nm": 34}, "structure": {"cell": {"a": 8.554, "b": 4.172, "c": 8.244, "beta": 103.92}, "sites": [["Pd", "4i", -0.0007, 0, 0.682], ["Pd", "4i", 0.3358, 0, 0.4362], ["Pd", "4i", 0.3489, 0, 0.087], ["Cu", "2a", 0, 0, 0], ["Sb", "4i", 0.3212, 0, 0.7577]], "relaxed_in": "r²SCAN", "starting_structure": "a calculated one from the Alexandria database"}, "ground_state": {"method": "r²SCAN", "program": "dft", "energy_above_hull_meV_per_atom": 37, "magnetic_order": "none"}, "notes_on_the_results": {"notes": ["The free electrons' plasma energy is 5.42 eV (6.3 at 6° from a, 5.1 along b and 4.7 nearly perpendicular to the ab plane). The plasmon is given for light polarised in the direction in which the crystal conducts best. That polarisation's ε₁ first rises through zero at 4.21 eV, but with an ε₂ of 7.6 that is too damped to count as a plasmon. That polarisation has no plasmon up to 24 eV.", "For light polarised in the direction in which the crystal conducts best, the ε₂ of the transitions between bands is already over 1 at 0.3 eV, the lowest energy that is looked at, so no onset is given.", "At 633 nm, depending on the polarisation, the reflectance runs from 53 to 60%, a contrast of 7 points.", "The absorption of a small sphere of it in water has no strong, clear peak between 0.5 and 5 eV, but rises to 60 μm² per μm³ by 5 eV. The sphere's plasmon needs ε₁ near −3.5 and a small ε₂.", "From 6.05 eV to 7.64 eV, ε₁ is negative for one polarisation and positive for another, and that is the widest of several such stretches. But to count as hyperbolic it has to be larger in size than ε₂ in both, and no such range is 0.05 eV wide. Within that stretch it comes nearest at 6.93 eV, where ε is −0.34 + 5.0i nearly perpendicular to the ab plane and 0.35 + 4.9i at 5° from a."]}, "run_times": {"this_property": ["r²SCAN single point with independent-particle optics (9 atoms, 450 k-points, 225-point k-mesh for the optics, 154 bands, k·p interpolation between the k-points): 3.5 min on 4 vCPUs (AMD EPYC)."]}}